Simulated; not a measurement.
{"formula": "Mg2Ir5CuB2", "space_group": "P4/mbm", "property": "electric field gradients and quadrupole couplings", "method": {"name": "r²SCAN", "program": "dft", "known_error": "These runs use's own PAW data, which differ from the ground state's."}, "notes": ["The gradients are for atoms at rest. Vzz is the tensor's principal value of largest size. A coupling is the size of eQVzz/h, for the isotope's tabulated quadrupole moment Q (Stone, IAEA, INDC(NDS)-0833, 2021). A site's number counts its element's sites in the structure's order.", "Spin–orbit coupling is left out, which can move the gradients at and beside Ir. In our tests it moved some heavy elements' by next to nothing, and Bi's in Bi₂Se₃ by over half."], "caution": "Some of these results are doubtful; see the notes after them.", "structure": {"cell": {"a": 9.352, "c": 2.909}, "sites": [["Mg", "4g", 0.1767, 0.6767, 0], ["Ir", "2c", 0, 0.5, 0.5], ["Ir", "8j", 0.0705, 0.2144, 0.5], ["Cu", "2a", 0, 0, 0], ["B", "4g", 0.3722, 0.8722, 0]], "relaxed_in": "r²SCAN", "starting_structure": "a calculated one from the Open Quantum Materials Database"}, "values": {"sites": {"Mg": {"Vzz_1e21_V_per_m2": -0.44, "asymmetry": 0.01, "isotope": "25Mg", "quadrupole_coupling_size_MHz": 2.13, "highest_NQR_line_MHz": 0.638}, "Ir1": {"Vzz_1e21_V_per_m2": -9.77, "asymmetry": 0.45, "Vzz_axis": "at right angles to c", "isotope": "191Ir", "quadrupole_coupling_size_MHz": 193, "highest_NQR_line_MHz": 99.6}, "Ir2": {"Vzz_1e21_V_per_m2": 7.59, "asymmetry": 0.27, "Vzz_axis": "at right angles to c", "isotope": "191Ir", "quadrupole_coupling_size_MHz": 150, "highest_NQR_line_MHz": 75.8}, "Cu": {"Vzz_1e21_V_per_m2": 1.28, "asymmetry": 0.0, "isotope": "63Cu", "quadrupole_coupling_size_MHz": 6.81, "highest_NQR_line_MHz": 3.4}, "B": {"Vzz_1e21_V_per_m2": 0.46, "asymmetry": 0.08, "isotope": "11B", "quadrupole_coupling_size_MHz": 0.452, "highest_NQR_line_MHz": 0.226}}}, "ground_state": {"method": "r²SCAN", "program": "dft", "energy_above_hull_meV_per_atom": 0, "magnetic_order": "none"}, "notes_on_the_results": {"notes": ["At Ir1, a coarser mesh of k-points changes the gradient by 7%.", "At Ir2, a coarser mesh of k-points changes the gradient by 6%.", "By Löwdin's projections in the DFT code, Ir1's d orbitals hold 8.06 electrons, and dxy + dx²−y² − (dxz + dyz)/2 − dz² is +0.33, with z along the axis of Vzz; Ir2's d orbitals hold 8.16 electrons, and dxy + dx²−y² − (dxz + dyz)/2 − dz² is −0.30, with z along the axis of Vzz. These counts move charge from anions to cations, so they compare only between sites with like neighbours, and to about 0.03 electron. A positive imbalance makes Vzz more positive, but uneven p orbitals, which aren't counted, often outweigh it.", "The gradient at Ir1 and Ir2 is less sure than the known error says.", "At Mg, Cu and B, a coarser mesh of k-points may change the gradient by up to a quarter, or by 0.04 × 10²¹ V/m² where it is small.", "The remaining notes are on the crystal's structure and ground state.", "Spin–orbit coupling takes the ground state's density of states at the Fermi level from 0.38 to 0.46 per eV per atom."]}, "run_times": {"this_property": ["r²SCAN single point with electric field gradients (20 atoms, 700 k-points): 6.4 min on 4 vCPUs (Intel Xeon).", "r²SCAN single point with electric field gradients on a coarser k-mesh as a check (20 atoms, 352 k-points): 26 s on 4 vCPUs (Intel Xeon).", "r²SCAN single point (20 atoms, 352 k-points): 19 s on 16 vCPUs (AMD EPYC).", "Together these used 32 vCPU-minutes."]}}